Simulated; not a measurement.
{"formula": "CaNiAl3", "space_group": "I4mm", "property": "orbital make-up of the electronic states", "method": {"name": "r²SCAN, with Löwdin's projections of the states", "program": "our DFT code", "known_error": "In our tests on 61 crystals, our DFT code and VASP agreed within 0.05 eV on a centre and 1 point on a share nine times in ten, but another choice of orbitals often changes a share by 10 to 60% of itself, and typically moves a centre by 0.1 eV, or by 0.3 for an early metal's d and 0.7 for a metal's p."}, "notes": ["Our DFT code projects the states on free atoms' orbitals, made orthogonal by Löwdin's method, and our own script averages over energy, so counts and shares are approximate.", "A shell's centre is the mean energy of the middle 80% of its filled states, over all its element's atoms, and its marks are the means around their 10% and 90% points. Its count includes its share of the bonds, so a formally empty shell has one too.", "Energies are from the Fermi level, and states are counted down to −12 eV, or −17 for Al 3p. A shell may have gaps between its marks, so its centre is a mean and needn't be a level. Weight in a distant band can pull a mark far out, and the centre too.", "Densities of states are of both spins, and are converged to about 5%, except beside narrow peaks and in dips. Those at the Fermi level are averaged over about 0.1 eV, so beside a steep edge they take in its tail.", "The rest of the states lies in shells that aren't named, such as most elements' outer s, or in no orbital, as between the atoms. Most metals' empty p shells aren't projected on, so their neighbours' counts and shares take in part of that weight.", "The empty d shell of Ca is projected on for the shares, and not for the counts.", "The d shell of Ca is wide enough to take in part of the neighbours' states, so its weight at the Fermi level can be too high."], "structure": {"cell": {"a": 4.164, "c": 10.623}, "sites": [["Ca", "2a", 0, 0, 0], ["Ni", "2a", 0, 0, 0.3747], ["Al", "2a", 0, 0, 0.5964], ["Al", "4b", 0, 0.5, 0.2618]], "relaxed_in": "r²SCAN", "starting_structure": "a calculated one from the Alexandria database"}, "values": {"filled_shells": {"Ni 3d": {"electrons_per_atom": 9.0, "centre_eV": -1.91, "lower_mark_eV": -2.8, "upper_mark_eV": -1.0}, "Al 3p": {"electrons_per_atom": 2.4, "centre_eV": -2.84, "lower_mark_eV": -6.7, "upper_mark_eV": -0.5}}, "states_at_the_fermi_level_per_eV_per_atom": 0.45, "mean_states_per_eV_per_atom_in_ranges_from_the_fermi_level": {"−1.5 to 0 eV": 0.65, "−0.3 to 0 eV": 0.51, "0 to 0.3 eV": 0.43, "0 to 1.5 eV": 0.33}, "shares_at_the_fermi_level_percent": {"Al 3p": 50, "Ni 3d": 20, "Ca 3d": 17, "the rest": 12}, "states_at_the_fermi_level_per_eV_per_atom_of_its_element": {"Ca 3d": 0.39, "Ni 3d": 0.45, "Al 3p": 0.38}}, "ground_state": {"method": "r²SCAN", "program": "our DFT code", "energy_above_hull_meV_per_atom": 106, "magnetic_order": "none"}, "notes_on_the_results": {"notes": ["Within 1.5 eV of the Fermi level the density of states, per eV and atom and averaged over about 0.1 eV, is highest (1.07) at the lower end of that range. Within 1.5 eV of the Fermi level it is lowest (0.20) at +1.35 eV.", "The remaining notes are on the crystal's structure and ground state.", "Another structure of this formula, one from Alexandria in space group Pnma, lies 89 meV per atom below the crystal."]}, "run_times": {"this_property": ["Our DFT code, r²SCAN single point with density of states, 2 runs (5 atoms, 9×9×9 k-mesh, 17×17×17 k-mesh for the density of states): 48 to 49 s each on 4 vCPUs (Intel Xeon).", "Of these, the runs added for the analysis of the shells (methods run: r²SCAN) used 3.2 vCPU-minutes.", "Of these, the runs added for the analysis of the Fermi level (methods run: r²SCAN) used 3.3 vCPU-minutes.", "A calculation may also rest on runs that weren't added for it."]}}